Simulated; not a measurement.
{"formula": "LaYbSn", "space_group": "I4/mmm", "property": "optical response and colour of a metal", "method": {"name": "r²SCAN", "program": "dft", "known_error": "In our tests on 21 metals, its reflectance near 633 nm missed the measured one by 4 percentage points in the median, but by 19 to 28 in copper, TiN and AuAl₂, and in an earlier test by 38 in VN."}, "notes": ["The spectrum is that of independent particles, without local fields or spin–orbit coupling. The free electrons' damping isn't calculated, but taken as 0.1 eV. The transitions between bands are smeared by 0.1 eV, and their lifetimes, which would smooth peaks and dips, are left out.", "A reflectance is a flat surface's at normal incidence, and the colour is that of its mirror reflection in daylight. They and ε are means over polarisations. The film is free-standing and has that mean ε, and the sunlight is AM1.5G. The sphere is far smaller than the wavelength, and a value for a range is a mean over photon energy.", "The lowest plasmon is taken as the first energy at which ε₁ rises through zero with an ε₂ under 2, or under 5 if that zero is sharp. The strongest peak of energy loss can lie far higher. Over 8 eV ε₁ often grazes zero, so the plasmon can be many eV wide, and another zero could have counted. Its energy hasn't been tested against measurement.", "The remaining notes are on the crystal's structure and ground state.", "r²SCAN binds trivalent Yb too weakly, by about 0.6 eV for each Yb atom beyond its usual error, and divalent YbCl₂ by 0.4, in our tests against measurement. It also puts Yb's filled 4f levels too high, which narrows the gap of a compound of divalent Yb or closes it."], "caution": "The crystal's structure or ground state is in some doubt; see the notes after the results.", "structure": {"cell": {"a": 4.749, "c": 17.184}, "sites": [["La", "4e", 0, 0, 0.172], ["Yb", "4c", 0, 0.5, 0], ["Sn", "4e", 0, 0, 0.366]], "relaxed_in": "r²SCAN", "starting_structure": "a guess, made by putting other elements into another crystal's structure, and relaxing or resizing it with learned potentials"}, "values": {"unscreened_plasma_energy_of_free_electrons_eV": 1.2, "least_unscreened_plasma_energy_over_polarisations_eV": 1.14, "polarisation_of_plasmon_and_onset": "none, as they are those of the mean ε", "lowest_plasmon_eV": 12.13, "interband_onset_eV": null, "reflectance_percent": {"450 nm": 47, "550 nm": 47, "633 nm": 51, "650 nm": 51}, "permittivity_at_633_nm": {"ε1": 0.66, "ε2": 18}, "interband_ε2": {"0.5 eV": 36, "0.75 eV": 23, "1 eV": 20, "1.25 eV": 18, "1.5 eV": 22, "2 eV": 17, "3 eV": 10, "5 eV": 6.0}, "colour_CIELAB": {"L*": 74, "a*": 3, "b*": 2, "C*": 4}, "sunlight_absorbed_by_an_opaque_piece_percent": 51, "daylight_through_a_10_nm_film_percent": 31, "width_of_hyperbolic_range_eV": 0.0, "absorption_of_a_small_sphere_in_water_um2_per_um3": {"400 to 700 nm": 18, "700 to 1350 nm": 5.0}, "mean_interband_ε2_from_800_to_2500_nm": 22}, "ground_state": {"method": "r²SCAN", "program": "dft", "energy_above_hull_meV_per_atom": 0, "magnetic_order": "none"}, "notes_on_the_results": {"notes": ["The free electrons' plasma energy is 1.20 eV (1.2 across c and 1.1 along c). The mean ε₁ first rises through zero at 0.10 eV, but with an ε₂ of 106 that is too damped to count as a plasmon. The lowest zero that is sharp, or has little loss, is the plasmon at 12.13 eV.", "Up to 8 eV, the mean ε₂ of the transitions between bands has local peaks of 22 at 1.6 eV, 9.1 at 4.4 eV and 7.3 at 5.7 eV. It is already over 1 at 0.3 eV, the lowest energy that is looked at, so no onset is given. A clear window, in which it stays under 1 just above the plasmon, is looked for only where the plasmon lies under 5 eV.", "At 633 nm, by axis, ε is 3.3 + 16i across c and −4.7 + 24i along c. Depending on the polarisation, it reflects 47% across c and 60% along c, a contrast of 14 points by the unrounded values.", "The absorption of a small sphere of it in water has no strong, clear peak between 0.5 and 5 eV, but rises to 69 μm² per μm³ by 5 eV. The sphere's plasmon needs ε₁ near −3.5 and a small ε₂.", "From 4.39 eV to 5.71 eV, ε₁ is negative for one polarisation and positive for another, and that is the widest of several such stretches. But to count as hyperbolic it has to be larger in size than ε₂ in both, and no such range is 0.05 eV wide. Within that stretch it comes nearest at 4.68 eV, where ε is −3.2 + 8.4i across c and 1.2 + 5.3i along c.", "Correlation, which makes the electrons of a narrow f band heavier, is left out, so the real plasma energies are probably lower. r²SCAN misplaces the f levels of La and Yb, so the transitions from or to them are unreliable.", "The remaining notes are on the crystal's structure and ground state.", "Spin–orbit coupling takes the ground state's density of states at the Fermi level from 0.38 to 1.26 per eV per atom. So large a change may come from a sharp peak, and is then unreliable."]}, "run_times": {"this_property": ["r²SCAN single point with independent-particle optics (6 atoms, 392 k-points, 196-point k-mesh for the optics, 137 bands, k·p interpolation between the k-points): 2.1 min on 4 vCPUs (Intel Xeon)."]}}